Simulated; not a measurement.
{"formula": "Zr2Zn3", "space_group": "Cmcm", "property": "altermagnetism and spin splitting", "method": {"name": "r²SCAN", "program": "dft", "known_error": "Its classing of a given order agreed with a second analysis for all 137 antiferromagnets in our tests, so it is as sure as the calculated order and structure."}, "caution": "The crystal's structure or ground state is in some doubt; see the notes after the results.", "values": {"is_altermagnet": false, "largest_spin_moment_within_a_sphere_μB": 0.26}, "structure": {"cell": {"a": 3.258, "b": 25.723, "c": 4.236}, "sites": [["Zr", "4c", 0, 0.073, 0.25], ["Zr", "4c", 0, 0.7861, 0.25], ["Zn", "4c", 0, 0.3808, 0.25], ["Zn", "4c", 0, 0.4764, 0.25], ["Zn", "4c", 0, 0.6718, 0.25]], "relaxed_in": "r²SCAN", "starting_structure": "a calculated one from the Alexandria database"}, "ground_state": {"method": "r²SCAN", "program": "dft", "energy_above_hull_meV_per_atom": 44, "magnetic_order": "antiferromagnetic", "kind_of_order_is_decided_in_this_method": false}, "notes_on_the_results": {"notes": ["In the calculated order, spins are parallel out to 10.87 Å, and opposed in all of the Zr2–Zr2 pairs at 11.21 Å and in all at 11.67 Å. An element's sites are numbered as they come in the structure. The real crystal's pattern can be another.", "It isn't an altermagnet, since a translation takes one spin's atoms to the other's, which makes the two spins' bands the same at every k-point. None of the orders that were searched is one.", "The remaining notes are on the crystal's structure and ground state.", "Another structure of this formula, one from Alexandria in space group P4/mbm, lies 15 meV per atom below the crystal.", "The magnetic order is undecided, since the lowest states are too close to rank with confidence. DFT often gives a metal weak moments that the real one lacks, so this one's may not be real."]}}